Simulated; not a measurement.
{"formula": "K2ZnNiF6", "space_group": "Fm-3m", "property": "magnetic ground state among collinear orders", "method": {"name": "r²SCAN+U (U = 2.4 eV on Ni)", "program": "dft", "known_error": "On oxides and halides with a U in our tests, it told rightly whether a magnet has a net moment or is an antiferromagnet in 158 of 184, missed measured ordered moments by 0.3 μB on average, and gave an order to 10 of 11 that really have none. Its competing phases and elements may have used any of our builds. Put on one zero, their energies agreed within 0.13 meV per atom in nine of ten, but about one magnetic run in fifty ended in another state."}, "notes": ["The moments are spins alone, and a site's is that within a sphere whose radius is about 0.4 of its atom's shortest bond.", "In our tests on five chlorides and bromides, the gap in r²SCAN with a U was up to 1.5 eV too narrow. We have tested no fluoride, whose gap may be several eV too narrow."], "caution": "Some of these results are doubtful; see the notes after them.", "structure": {"cell": {"a": 8.056}, "sites": [["K", "8c", 0.25, 0.25, 0.25], ["Zn", "4a", 0, 0, 0], ["Ni", "4b", 0.5, 0.5, 0.5], ["F", "24e", 0.2509, 0, 0]], "relaxed_in": "r²SCAN+U (U = 2.4 eV on Ni)", "starting_structure": "a calculated one from the Alexandria database"}, "values": {"magnetic_order": "antiferromagnetic", "kind_of_order_is_decided_in_this_method": true, "net_moment_μB_per_formula_unit": 0.0, "site_moments_μB": {"Ni": [1.75, -1.75]}, "list_of_orders": [{"order": "the ground state's order (spins opposed in 2/3 of the Ni–Ni pairs at 5.70 Å)", "energy_meV_per_magnetic_atom": -3.7}, {"order": "spins opposed in half of the Ni–Ni pairs at 5.70 Å", "energy_meV_per_magnetic_atom": -2.7}, {"order": "parallel spins", "energy_meV_per_magnetic_atom": 0}, {"order": "no moments", "energy_meV_per_magnetic_atom": 2869}]}, "ground_state": {"method": "r²SCAN+U", "program": "dft", "energy_above_hull_meV_per_atom": 3}, "notes_on_the_results": {"notes": ["By their coarse meshes of k-points, the list's energies can be several meV off.", "Spins are opposed in 2/3 of the Ni–Ni pairs at 5.70 Å and in none at 8.06 Å. The spins form alternating (100) layers, 4.0 Å apart.", "This is the lowest state found from four collinear starts. The list's distances and energies, per Ni, are from rougher runs with fewer k-points, on the structure relaxed from parallel spins. With the full k-points, and relaxed only where that promised a gain, this state lies 3.7 meV per Ni below parallel spins. Relaxing this order promised next to no gain, so its structure is the one to which the parallel start relaxed. In rougher runs, whose k-points may differ, another magnetic order lies only 1.0 meV per Ni above the one that is given, and has a gap in r²SCAN+U that is about 0.4 eV wider. In the list, the state at +2869 is a metal."]}}